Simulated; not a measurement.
{"formula": "Ti4NbN2", "space_group": "R-3m", "property": "Bader charges", "method": {"name": "r²SCAN, with Bader's analysis of the density", "program": "our DFT code", "known_error": "In our tests on over 100 crystals, our DFT code's and VASP's mean charges of an element differed by 0.01 e in the median, and by about 0.3 e at most, in perchlorates, where our DFT code's match a calculation with all the electrons."}, "notes": ["Sites are numbered by element in the order of the structure's list, and are given only where an element's atoms differ by 0.05 e or more.", "A Bader charge is not an oxidation state: in a salt it's usually smaller, and in an alloy it also counts how the atoms share the space.", "Our own script averages the atoms' charges, and gives any maximum of the density on a bond between two like atoms of a non-metal or metalloid to those atoms.", "Electrons between the atoms, as in an electride, count as an atom's unless the density has a maximum there."], "caution": "The crystal's structure or ground state is in some doubt; see the notes after the results.", "structure": {"cell": {"a": 2.973, "c": 36.418}, "sites": [["Ti", "6c", 0, 0, 0.1325], ["Ti", "6c", 0, 0, 0.4018], ["Nb", "3a", 0, 0, 0], ["N", "6c", 0, 0, 0.2333]], "relaxed_in": "r²SCAN", "starting_structure": "a calculated one from the Alexandria database"}, "values": {"mean_charges_e": {"Ti": 1.14, "Nb": -0.73, "N": -1.92}, "charges_of_unlike_sites_e": {"Ti1": 0.96, "Ti2": 1.32}, "mean_basin_volumes_Å3": {"Ti": 11.7, "Nb": 23.7, "N": 11.2}}, "ground_state": {"method": "r²SCAN", "program": "our DFT code", "energy_above_hull_meV_per_atom": 81, "magnetic_order": "ferromagnetic", "kind_of_order_is_decided_in_this_method": false}, "notes_on_the_results": {"notes": ["The remaining notes are on the crystal's structure and ground state.", "The magnetic order is undecided, since the lowest states are too close to rank with confidence. DFT often gives a metal weak moments that the real one lacks, so this one's may not be real."]}, "run_times": {"this_property": ["Our DFT code, r²SCAN single point with Bader charges (7 atoms, 1,250 k-points, spin-polarised): 18 s on 16 vCPUs (Intel Xeon)."]}}